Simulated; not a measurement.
{"formula": "ScHf4N4", "space_group": "I4/m", "property": "optical response and colour of a metal", "method": {"name": "r²SCAN", "program": "dft", "known_error": "In our tests on 21 metals, its reflectance near 633 nm missed the measured one by 4 percentage points in the median, but by 19 to 28 in copper, TiN and AuAl₂, and in an earlier test by 38 in VN."}, "notes": ["The spectrum is that of independent particles, without local fields or spin–orbit coupling. The free electrons' damping isn't calculated, but taken as 0.1 eV. The transitions between bands are smeared by 0.1 eV, and their lifetimes, which would smooth peaks and dips, are left out.", "A reflectance is a flat surface's at normal incidence, and the colour is that of its mirror reflection in daylight. They and ε are means over polarisations. The film is free-standing and has that mean ε, and the sunlight is AM1.5G. The sphere is far smaller than the wavelength, and a value for a range is a mean over photon energy. The dip is the lowest clear local minimum from 390 to 750 nm, and its place is only rough.", "The lowest plasmon is taken as the first energy at which ε₁ rises through zero with an ε₂ under 2, or under 5 if that zero is sharp. The strongest peak of energy loss can lie far higher. Over 8 eV ε₁ often grazes zero, so the plasmon can be many eV wide, and another zero could have counted. Its energy hasn't been tested against measurement."], "structure": {"cell": {"a": 7.184, "c": 4.498}, "sites": [["Sc", "2a", 0, 0, 0], ["Hf", "8h", 0.1897, 0.3897, 0], ["N", "8h", 0.0994, 0.6976, 0]], "relaxed_in": "r²SCAN", "starting_structure": "a calculated one from the Alexandria database"}, "values": {"unscreened_plasma_energy_of_free_electrons_eV": 4.25, "least_unscreened_plasma_energy_over_polarisations_eV": 3.94, "polarisation_of_plasmon_and_onset": "along c", "lowest_plasmon_eV": 18.89, "interband_onset_eV": null, "reflectance_percent": {"450 nm": 58, "550 nm": 65, "633 nm": 63, "650 nm": 62}, "permittivity_at_633_nm": {"ε1": -7.9, "ε2": 23}, "dip_in_reflectance": {"wavelength_nm": 740, "reflectance_percent": 58}, "interband_ε2": {"0.5 eV": 66, "0.75 eV": 45, "1 eV": 35, "1.25 eV": 29, "1.5 eV": 22, "2 eV": 21, "3 eV": 6.6, "5 eV": 4.2}, "plasmonic_quality_−ε1/ε2_at_633_nm": 0.35, "colour_CIELAB": {"L*": 84, "a*": -3, "b*": 5, "C*": 6}, "sunlight_absorbed_by_an_opaque_piece_percent": 37, "daylight_through_a_10_nm_film_percent": 25, "width_of_hyperbolic_range_eV": 0.0, "absorption_of_a_small_sphere_in_water_um2_per_um3": {"400 to 700 nm": 23, "700 to 1350 nm": 5.5}, "mean_interband_ε2_from_800_to_2500_nm": 37}, "ground_state": {"method": "r²SCAN", "program": "dft", "energy_above_hull_meV_per_atom": 77, "magnetic_order": "none"}, "notes_on_the_results": {"notes": ["The free electrons' plasma energy is 4.25 eV (3.9 across c and 4.8 along c). The plasmon is given for light polarised along c, where the crystal conducts best. That polarisation's ε₁ first rises through zero at 1.64 eV, but with an ε₂ of 18 that is too damped to count as a plasmon. The lowest zero that is sharp, or has little loss, is the plasmon at 18.89 eV.", "For light polarised along c, the ε₂ of the transitions between bands is already over 1 at 0.3 eV, the lowest energy that is looked at, so no onset is given. A clear window, in which it stays under 1 just above the plasmon, is looked for only where the plasmon lies under 5 eV.", "At 633 nm, depending on the polarisation, it reflects 65% across c and 58% along c, a contrast of 7 points.", "Between 0.5 and 5 eV, a small sphere of it in water absorbs with its most prominent peak at 3.48 eV, where its cross-section for each volume is 62 μm² per μm³ and ε is −1.8 + 5.2i for the polarisation that absorbs most. The sphere's plasmon needs ε₁ near −3.5 and a small ε₂.", "From 1.65 eV to 1.83 eV, ε₁ is negative for one polarisation and positive for another, and that is the widest of several such stretches. But to count as hyperbolic it has to be larger in size than ε₂ in both, and no such range is 0.05 eV wide. Within that stretch it comes nearest at 1.72 eV, where ε is −4.7 + 24i across c and 1.0 + 19i along c."]}, "run_times": {"this_property": ["r²SCAN single point with independent-particle optics (9 atoms, 500 k-points, 63 empty bands): 27 min on 4 vCPUs (AMD EPYC)."]}}